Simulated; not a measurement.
{"formula": "CsGeBr3", "space_group": "Pm-3m", "property": "point defect", "of": {"defect": "Ge vacancy"}, "method": {"name": "r²SCAN+rVV10 supercell at one k-point, searched from several starting structures in PBEsol, corrected for its size, and set against HSE06's band edges", "program": "VASP 6.6.1, with our DFT code for the band edges and the permittivity, and pydefect 0.10.1 for the correction"}, "notes": ["At a charge of 0 or above, the vacancy's holes can bond the anions around it in many ways. So further starting structures brought those anions together, or moved one towards the empty site. The most promising new structures, if any, were also relaxed in r²SCAN+rVV10, and count where it finds them clearly lower. A still lower one isn't ruled out.", "The remaining notes are on the crystal's structure and ground state.", "A real form can lie above another if it is made at high pressure or temperature. DFT can also misrank two forms, as r²SCAN puts rutile above anatase, and hcp Co above bcc."], "caution": "Some of these results are doubtful; see the notes after them.", "structure": {"cell": {"a": 5.493}, "sites": [["Cs", "1a", 0, 0, 0], ["Ge", "1b", 0.5, 0.5, 0.5], ["Br", "3c", 0, 0.5, 0.5]], "relaxed_in": "r²SCAN+rVV10", "starting_structure": "a calculated one from the Materials Project"}, "values": {"host_band_gap_eV": 0.88, "stable_charges": [0, -1, -2], "transition_levels": [{"charges": "0/-1", "above_valence_band_eV": 0.0, "below_conduction_band_eV": 0.87, "kind": "shallow acceptor"}, {"charges": "-1/-2", "above_valence_band_eV": 0.0, "below_conduction_band_eV": 0.87, "kind": "shallow acceptor"}], "formation_energy_with_fermi_level_at_valence_band_top_eV": {"0": -0.78, "-1": -0.78, "-2": -0.78}, "formation_energy_with_fermi_level_in_mid_gap_eV": -1.65, "growth_for_these_energies": {"chemical_potentials_from_elements_at_0_K_eV": {"Ge": 0.0}, "in_equilibrium_with": ["elemental Ge", "solid CsBr from the Materials Project"]}}, "ground_state": {"method": "r²SCAN+rVV10", "program": "our DFT code", "energy_above_hull_meV_per_atom": 8, "magnetic_order": "none"}, "notes_on_the_results": {"notes": ["By its imaginary polar vibration the perfect crystal would distort at 0 K, and these numbers are for the undistorted form.", "Its formation energy is below zero at every Fermi level, so either the crystal takes up this defect in bulk, or a competing phase that would limit it isn't listed.", "Charges from +2 to −2 were calculated, in a supercell of 50 atoms whose images lie 12.3 Å apart. There, at one mean-value k-point, away from Γ, VASP relaxed 17 defect structures with PBEsol, and then, with r²SCAN+rVV10, the best at each charge that the defect held. A relaxation stops, often at its first step in the second functional, once it is predicted to gain under 4 meV more in the first or 8 meV in the second, and that gain is counted. One that runs out of steps may have up to 50 meV left. The size correction (after Kumagai and Oba) uses a static permittivity taken as over 200. In our DFT code's perturbation theory with r²SCAN a polar vibration is imaginary, at 102i cm⁻¹, so the crystal has no static permittivity of its own, and that vibration is taken as real and very soft.", "Aligned by the mean electrostatic potential, HSE06's valence-band top lies 0.13 eV below r²SCAN+rVV10's, and its conduction-band bottom 0.17 eV above r²SCAN+rVV10's, whose gap is 0.57 eV with the supercell's settings. Unless it is said below, a deep level stays put while those edges move, so its depth changes by that edge's shift.", "The level (0/−1) is shallow: no deeper state of its hole was found by a search that began in PBEsol, and a hydrogen-like model with a calculated band mass of 0.082 free-electron masses binds it by under 0.01 eV. The level (−1/−2) is shallow: no deeper state of its hole was found by a search that began in PBEsol, and a hydrogen-like model with a calculated band mass of 0.082 free-electron masses binds it by under 0.01 eV.", "At a charge of −2, its 6 nearest Br (at first 2.75 Å away) move by under 0.05 Å on average.", "By these energies the crystal can't form from Br₂ at 1000 K and 1 bar (−1.08 eV for Br), so the growth that needs the least of that gas is taken, whether or not it is the best.", "With the Fermi level at the valence-band top, the formation energy is 1.96 eV at a charge of +2. By these runs that charge is never stable, and in a larger cell the defect may not keep it.", "The remaining notes are on the crystal's structure and ground state.", "The crystal lies 8 meV per atom above another structure of this formula, one from the Materials Project in space group R3m.", "At its size, the gap in r²SCAN+rVV10 is typically 20 to 40% too narrow, by our tests, and can be under half the real one."], "on_the_method": {"known_error": "This sort of defect wasn't checked systematically, but donors' levels deeper than 0.1 eV were 0.4 eV from measured ones on average, and anion vacancies' 0.6 eV; formation energies were 0.5 eV off for Schottky and Frenkel pairs, nearly all in halides, and a like calculation of neutral oxygen vacancies was 0.8 eV off."}}, "run_times": {"this_property": ["Our DFT code, r²SCAN single point, 2 runs (5 atoms): 6 s (54 k-points) and 6 s (256 k-points) on 4 vCPUs (AMD EPYC).", "Our DFT code, r²SCAN single point with band energies, 2 runs (5 atoms, 128 k-points): 4 s (bands at 2 k-points) and 7 s (bands at 48 k-points) on 4 vCPUs (AMD EPYC).", "Our DFT code, HSE06 single point with band energies (5 atoms, 5×5×5 k-mesh, bands at 1 k-point): 19 s on 16 vCPUs (AMD EPYC).", "Our DFT code, r²SCAN single point with band energies (5 atoms, 108 k-points, bands at 4 k-points): 6 s on 4 vCPUs (Intel Xeon).", "Our DFT code, r²SCAN DFPT Γ-point phonons, permittivity and Born charges with their ground state (5 atoms, 256 k-points, 11×11×11 k-mesh for the density and further k-points of its own for the field's response): 29 s on 16 vCPUs (AMD EPYC).", "pydefect, finite-size charge corrections, 18 runs: 1 to 3 s each on 4 vCPUs (AMD EPYC), summing to 36 s.", "Its runs, timed or not, include those on the perfect crystal, and any on an element, but not those behind its hull of competing phases."]}}